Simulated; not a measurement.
{"formula": "CsLiPtCl6", "space_group": "P312", "property": "band gap", "method": {"name": "HSE06, without phonons or spin–orbit coupling, but for the values that name the coupling", "program": "dft", "known_error": "We have no test on such crystals, and in our tests on nine compounds of Pd, Pt or Ir without moments, none an oxide, fluoride or chloride, HSE06 missed the measured gap by 0.3 eV on average, either way."}, "notes": ["If this gap lies between the filled and the empty d levels of Pt, excitations within that shell can absorb light far below it.", "HSE06's band edges were sought on its k-mesh, at points where the ground state's bands lie at or near their edges, and where its own levels pointed to a narrower gap. So a place that symmetry doesn't fix is usually taken from those bands, and is only rough.", "The change that spin–orbit coupling makes to the gap is from HSE06 made self-consistent with it.", "Coordinates of k are in the reciprocal axes of the conventional cell."], "structure": {"cell": {"a": 6.278, "c": 7.789}, "sites": [["Cs", "1a", 0, 0, 0], ["Li", "1d", "1/3", "2/3", 0.5], ["Pt", "1f", "2/3", "1/3", 0.5], ["Cl", "6l", 0.3715, 0.0232, 0.6729]], "relaxed_in": "r²SCAN+rVV10", "starting_structure": "a calculated one from the Alexandria database"}, "values": {"band_gap_eV": 3.53, "gap_type": "direct", "valence_top_at": "near k = (0.67, −0.33, 0.08)", "conduction_bottom_at": "near k = (0.67, −0.33, 0.08)", "least_direct_gap_eV": 3.53, "band_gap_with_spin_orbit_eV": 3.41, "least_direct_gap_with_spin_orbit_eV": 3.41}, "ground_state": {"method": "r²SCAN+rVV10", "program": "dft", "energy_above_hull_meV_per_atom": 78, "band_gap_eV": 2.44, "band_gap_with_spin_orbit_eV": 2.29, "magnetic_order": "none"}, "run_times": {"this_property": ["HSE06 single point with band energies, 2 runs (9 atoms): 16 s (3×3×3 k-mesh, bands at 3 k-points) and 28 s (48 k-points, bands at 5 k-points) on 16 vCPUs (Intel Xeon).", "HSE06+SOC single point with band energies (9 atoms, 3×3×3 k-mesh, bands at 3 k-points): 2.9 min on 16 vCPUs (Intel Xeon).", "Together these used 58 vCPU-minutes."]}}